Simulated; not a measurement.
{"title": "F• breaking the Ge–Ge chain bond of (*Ge)(*GeF)GeF₂, on Ge(110), with one F on each top Ge atom (after 1 F₂)", "sort": "a radical's attack on a chain bond", "process": "chemical etching, by neutral molecules or atoms in a vacuum, with no ions, light or solvent", "equation": "(*Ge)(*GeF)GeF₂ + F(g) → (*Ge)GeF₃ + *GeF•", "notation": "A star marks an atom that is bound to the rest of the solid, a dot a dangling bond, and (g) one molecule or atom in the gas.", "surface": "Ge(110), with one F on each top Ge atom. It was made from the H-ended face, with F in place of each H. The surface had already been through (*Ge)(*GeF)₂GeF + F₂(g) → (*Ge)(*GeF)GeF₂ + *GeF₂. Each earlier step gave the lowest such product that a search found, whatever its barrier.", "molecules": ["F, fluorine atom"], "series": [{"series": "A radical breaks one of a surface atom's bonds (the surface: Ge(110), with one F on each top Ge atom; the site: 1; the bond: to *GeF (a chain bond); the atom's end groups: F₂; the atom's bonds to the solid: 2; the atom that the radical attacks: the reacting one; the earlier steps: 1 × F₂)", "what_changes": "the etchant", "here": "F"}, {"series": "A radical breaks one of a surface atom's bonds (the etchant: F; the surface: Ge(110), with one F on each top Ge atom; the site: 1; the atom's end groups: F₂; the atom's bonds to the solid: 2; the atom that the radical attacks: the reacting one; the earlier steps: 1 × F₂; the kind of bond: one to the solid)", "what_changes": "the bond", "here": "to *GeF (a chain bond)"}, {"series": "A radical breaks one of a surface atom's bonds (the etchant: F; the atom's end groups: F₂; the atom's bonds to the solid: 2; the atom that the radical attacks: the reacting one; the earlier steps: 1 × F₂; the kind of bond: one to the solid)", "what_changes": "the surface and its site, and where an atom has unlike bonds the one that breaks", "here": "Ge(110), with one F on each top Ge atom; site 1; (*Ge)(*GeF)GeF₂; bond to *GeF (a chain bond)"}, {"series": "A radical breaks one of a surface atom's bonds (the etchant: F; the surface: Ge(110), with one F on each top Ge atom; the site: 1; the atom's end groups at first: F; the atom that the radical attacks: the reacting one; the kind of bond: one to the solid; the earlier steps' gas: F₂)", "what_changes": "the number of earlier steps on that atom, and where an atom has unlike bonds the one that breaks", "here": "1, (*Ge)(*GeF)GeF₂, bond to *GeF (a chain bond)"}], "method": {"slab": "The slab was cut from the bulk crystal, with 5 atomic layers and an H-capped back. The lowest layer and its H are held. For this record DFT relaxed all but the 24 held atoms of the slab's 86 (Ge₆₀H₁₂F₁₄), in a periodic cell of 12.00 by 11.31 Å at 90° (1.36 nm²) that is 25 Å high.", "dft": "Plane-wave PAW DFT, with a cutoff of 570 eV (around which the plane waves fade out), a 2×2 mesh of k-points shifted from Γ by 0.5 and 0.5 of a step, Gaussian smearing of 0.01 eV and a dipole correction. Each gas is one molecule in a box, at the same cutoff. Structures were converged on r²SCAN+rVV10's own forces, to 0.03 eV/Å unless a doubt says otherwise, by our optimiser, in which a learned potential only chooses the next point. Each energy is then a single point with a search for lower electronic states, magnetic ones included. The values in HSE06-D3(BJ), rev-vdW-DF2 and RPBE are such single points on r²SCAN+rVV10's structures, and not those methods' own minima or saddles. RPBE has no dispersion term, so can put a state that dispersion binds, as it does a large adsorbed molecule, far too high.", "search": "Paths were searched with the potential PET-MAD (PET-MAD-S 1.6, learned from r²SCAN without spin), with D3(BJ) added. From 1 choice of reacting atoms it relaxed 80 poses with the bonds half made, tried to climb from 2 of them to saddles, and drove the bonds from 26 other starts, and found 0 paths. The lowest paths, if any, were then tried in DFT. A lower path, or another reaction altogether, may exist. Any barrier between the gas and the path's start wasn't searched for in DFT. Beside those counts, a second search from 22 new starts, with another learned potential, offered DFT no further path. Paths that begin after some other reaction were refused. That was so for 25 of the first search's tries, so another reaction may come first. The lowest product was also sought by a second search, from new starts. Products with no other broken bond were also sought from every side of the bond. The searches for paths gave DFT none of this step. In a further try DFT led the etchant to the bond along 5 open lines, which PET-MAD had helped to choose. On a line, one of the etchant's atoms was held near points 0.2 Å apart while the rest relaxed roughly, and was then let go. Saddles were sought freely from the humps of any line that ended as asked. Of 5 starts, 3 gave the step's new bonds with no other change, and 2 took the etchant to another atom or bond. The path that is given came from that try.", "clusters": "A value “on a cluster” is the slab's in HSE06-D3(BJ), plus the named method's less HSE06-D3(BJ)'s on H12F5Ge6, which is cut from each structure around the reacting atoms, with H on its 12 cut bonds. A gas is its own cluster. Those runs are the DFT code's, all-electron and scalar-relativistic, with the functionals in x2c-TZVPPall with added diffuse functions, and with no counterpoise correction. Whatever the cluster leaves out, such as most of a molecule's binding by dispersion, stays the hybrid's. As a test of the cut, the change from r²SCAN+rVV10 to HSE06-D3(BJ) in the reaction energy differs by 0.04 eV between cluster and slab, or 1% of that value.", "zero_point_terms": "They are harmonic, from the vibrations of 9 atoms at and around the reacting bonds, with all the others held.", "warnings": "The optimiser's points go through the program's interface for dynamics, which can warn of a trajectory's energy whenever the search jumps to an unrelated structure. A real change of electronic state at a given structure shows against its single point, and is then listed as a doubt."}, "known_errors": ["For five abstractions of H from silanes and germane by H or Br atoms in the gas, whose measured activation energies are 0.03 to 0.22 eV, r²SCAN+rVV10 and HSE06-D3(BJ) gave no barrier, and CCSD(T) on r²SCAN+rVV10's paths was 67% too low, so all missed our mark. The highest step of one atom's removal didn't predict the measured activation energies of eight whole etches of Si and SiO₂, and missed our mark. Three of those, all by halogens or their atoms, had a stage for which no path to a stable product was found, and the other five were off by 0.8 eV on average (about 80%).", "In a random 44 steps with a whole barrier, a harder search from another seed moved that by a mean 0.04 eV (3%), and lowered no highest saddle by over 0.05 eV, but in two it found only a barrier 0.3 or 0.5 eV (5 or 48%) higher. Of eight with a partial or stray path, it lowered one by 1.05 eV (75% of those barriers' mean). Of 11 with no barrier, it gave a saddle in one. ", "Energies are electronic ones, extrapolated to no smearing, with no zero-point, thermal or entropy terms and no spin–orbit coupling. They hold for this slab and coverage, and the slab's size wasn't varied for this case.", "A surface that earlier steps prepared may not be in its lowest form. ", "An earlier step can leave the site far uphill, by up to 4 eV on diamond and SiC and about 1 eV on H-ended (110) faces of Si and Ge. The next step can relieve that strain, which may then be half or more of its reaction energy."], "doubts": ["Semilocal DFT spreads an unpaired electron too widely, which usually lowers a radical's barriers, and can remove them."], "reacting_bonds": {"mechanism_searched": "The radical binds to the reacting Ge atom, and the bond parts. An attack on the bond's other atom is another step.", "site_and_mechanism": "directly", "bonds_to_form": ["Ge49–F87"], "bonds_to_break": ["Ge49–Ge57"]}, "outcome": "No barrier was found along this path. DFT followed it to the reacted state. It starts 0.14 eV below the reactants apart, with the gas's nearest atom 3.3 Å from one of the surface's. The etchant was led in along one line, and was let go 2.3 Å from the atom at which it was aimed. From any point to a later one the energy rose by no more than 0.01 eV. A free etchant may well be drawn to another atom first.", "values": [{"quantity": "barrier from the path's start to its end", "definition": "No saddle was found, in r²SCAN+rVV10. The other methods didn't test that.", "eV": {"r²SCAN+rVV10": 0.0}}, {"quantity": "reaction energy", "definition": "The energy of the path's end less that of the reactants apart. It's negative where the step releases energy. The product is the minimum in which this path ends, and may not be the lowest.", "eV": {"r²SCAN+rVV10": -3.31, "HSE06-D3(BJ)": -3.04, "rev-vdW-DF2": -3.4, "RPBE": -2.78, "ωB97M-V on a cluster": -3.22}, "agreement": "The slab's 3 methods with dispersion agree on the sign, and span 0.36 eV, or 11% of r²SCAN+rVV10's value. RPBE, without dispersion, has the same sign as r²SCAN+rVV10.", "zero_point_term_to_add_eV": {"r²SCAN+rVV10": 0.06}}, {"quantity": "reaction energy to the lowest product found", "definition": "The same equation's energy, to the lowest product of a separate search over sites and conformers, which a learned potential proposed and DFT relaxed. No path to that product was calculated. This case's series take this value. Its route or site: directly. In it Ge49 is bonded to F87, F85, F73, F86 and Ge45; Ge57 is bonded to F81, Ge51 and Ge40; F87 is bonded to Ge49.", "eV": {"r²SCAN+rVV10": -3.38, "HSE06-D3(BJ)": -3.08, "rev-vdW-DF2": -3.56, "RPBE": -2.88}, "agreement": "The slab's 3 methods with dispersion agree on the sign, and span 0.48 eV, or 14% of r²SCAN+rVV10's value. RPBE, without dispersion, has the same sign as r²SCAN+rVV10."}], "states": {"about": "All of these are r²SCAN+rVV10's, unless a key names another method. An atom's number is its place in the cell, and a bonded neighbour is any atom within about 1.3 times the sum of the covalent radii, which at a saddle can be a mere contact. Energies count from the surface before the step, with any arriving gas far away. Bader's charges are left out where their basins were doubtful, and on a slab with covalent bonds between like atoms, where their signs can mislead. Löwdin's are on another scale, and are too positive by the electrons that their orbitals miss, as their mean shows. Atoms' moments are Hirshfeld's. A slab's gap and edges are those of the whole thin slab at its k-points, surface states and underside included, so they aren't the material's own. Those points omit Γ, so they can overstate even the slab's gap, and serve only to compare states. The dipole is the whole cell's, and is positive where its positive end is on top.", "in_order": [{"state": "the surface before the step", "is": "a minimum", "lengths_Å": {"Ge49–Ge57": 2.46}, "bonded_neighbours_Å": {"Ge49": "F73 1.74, F85 1.75, Ge45 2.43, Ge57 2.46", "Ge57": "F81 1.72, Ge51 2.45, Ge49 2.46, Ge40 2.46"}, "loewdin_charges_e": {"Ge49": 1.02, "Ge57": 0.6, "mean of all atoms": 0.03}, "gap_eV": {"r²SCAN+rVV10": 2.02, "HSE06-D3(BJ)": 2.41}, "band_edges_from_the_vacuum_eV": {"r²SCAN+rVV10": {"highest_filled": -7.6, "lowest_empty": -5.59}, "HSE06-D3(BJ)": {"highest_filled": -7.91, "lowest_empty": -5.49}}, "dipole_e_Å": -1.99}, {"state": "the arriving gas", "is": "an atom of F", "bonded_neighbours_Å": {"F87": "none"}, "loewdin_charges_e": {"F87": 0.0, "mean of all atoms": 0.0}, "moments_muB": {"molecule": 1.0, "F87": 1.0}}, {"state": "the path's start", "is": "no minimum, but the outer end of the line along which the etchant was led", "energy_eV": -0.14, "lengths_Å": {"Ge49–F87": 3.68, "Ge49–Ge57": 2.45}}, {"state": "the path's end", "is": "a minimum", "energy_eV": -3.31, "lengths_Å": {"Ge49–F87": 1.72, "Ge49–Ge57": 3.26}, "bonded_neighbours_Å": {"Ge49": "F87 1.72, F85 1.73, F73 1.76, F86 2.29, Ge45 2.45", "Ge57": "F81 1.73, Ge51 2.43, Ge40 2.45", "F87": "Ge49 1.72"}, "loewdin_charges_e": {"Ge49": 1.43, "Ge57": 0.65, "F87": -0.42, "mean of all atoms": 0.03}, "moments_muB": {"cell": 1.0, "Ge57": 0.39}, "gap_eV": {"r²SCAN+rVV10": 0.8, "HSE06-D3(BJ)": 1.16}, "dipole_e_Å": -2.0}]}, "structures": {"about": "Positions in Å of the reacting groups and the atoms that hold them, with the vacuum along +z. The minima and saddles are r²SCAN+rVV10's. The slab is periodic in its plane, so two bonded atoms may be printed a cell apart.", "the path's start": "Ge40 7.97 4.22 13.24; Ge45 6.01 -0.08 13.12; Ge49 6.32 1.02 15.27; Ge51 9.97 1.46 15.24; Ge57 7.96 2.85 15.29; F73 7.18 -0.25 16.08; F81 7.96 3.93 16.62; F85 4.78 0.86 16.06; F86 5.19 3.38 16.12; F87 6.58 1.26 18.93", "the path's end": "Ge40 8.01 4.27 13.20; Ge45 6.03 -0.14 13.24; Ge49 5.92 0.33 15.64; Ge51 10.03 1.43 15.20; Ge57 8.01 2.78 15.16; F73 6.05 -1.37 16.10; F81 7.98 3.84 16.52; F85 4.36 0.58 16.35; F86 5.45 2.53 15.19; F87 7.01 0.99 16.80"}, "run_times": ["r²SCAN+rVV10 relaxation, with the learned potential PET-MAD choosing the steps, 12 runs (84 to 87 atoms): 72 to 4,464 s each on 16 vCPUs (AMD EPYC, AMD EPYC 9755, Intel Xeon).", "r²SCAN+rVV10 single point, with a search for lower electronic states, 16 runs (84 to 87 atoms): 170 to 2,576 s each on 16 vCPUs (AMD EPYC, Intel Xeon, Intel Xeon 6975P-C, Intel Xeon Platinum 8488C).", "search for the lowest product with the learned potential PET-MAD and D3(BJ), 2 runs (86 to 87 atoms): 144 to 184 s each on 16 vCPUs (AMD EPYC, Intel Xeon).", "r²SCAN+rVV10 relaxation of a molecule in the DFT code, with the learned potential PET-MAD choosing the steps, 2 runs (1 to 2 atoms): 16 to 19 s each on 8 vCPUs (AMD EPYC).", "r²SCAN+rVV10 single point of a molecule in the DFT code, with a search for lower electronic states, 2 runs (1 to 2 atoms): 18 to 22 s each on 8 vCPUs (AMD EPYC).", "relaxations with the learned potential PET-MAD and D3(BJ) (86 atoms): 174 s on 8 vCPUs (AMD EPYC).", "search for the step's paths with the learned potential PET-MAD and D3(BJ), 2 runs (87 atoms): 509 to 2,796 s each on 16 vCPUs (AMD EPYC).", "starts for a second search with the learned potential PET-MAD and D3(BJ), 2 runs (87 atoms): 191 to 197 s each on 8 vCPUs (AMD EPYC).", "searches for saddles and their ends with a learned potential, and not DFT, 2 runs (87 atoms): 4 to 11 s each on one shared H100.", "rev-vdW-DF2 single point of a molecule in the DFT code, with a search for lower electronic states (1 atoms): 17 s on 8 vCPUs (AMD EPYC).", "RPBE single point of a molecule in the DFT code, with a search for lower electronic states (1 atoms): 8 s on 8 vCPUs (AMD EPYC).", "HSE06-D3(BJ) single point of a molecule in the DFT code, with a search for lower electronic states (1 atoms): 10 s on 8 vCPUs (AMD EPYC).", "rev-vdW-DF2 single point, with a search for lower electronic states, 6 runs (86 to 87 atoms): 131 to 509 s each on 16 vCPUs (AMD EPYC, AMD EPYC 9755, Intel Xeon).", "RPBE single point, with a search for lower electronic states, 6 runs (86 to 87 atoms): 126 to 279 s each on 16 vCPUs (AMD EPYC, AMD EPYC 9755, Intel Xeon, Intel Xeon 6975P-C).", "HSE06-D3(BJ) single point, with a search for lower electronic states, 6 runs (86 to 87 atoms): 26 to 31 s each on one H100.", "r²SCAN+rVV10 force constants by finite differences in the DFT code, 6 runs (86 to 87 atoms): 673 to 6,810 s each on 16 vCPUs (AMD EPYC, Intel Xeon).", "r²SCAN+rVV10 force constants by finite differences in the DFT code (1 atoms): 24 s on 8 vCPUs (AMD EPYC).", "r²SCAN+rVV10 search for saddles and their ends in the DFT code, with the learned potential PET-MAD choosing the steps (87 atoms): 7,192 s on 16 vCPUs (Intel Xeon).", "single points of a molecule or a capped cluster in HSE06-D3(BJ), ωB97M-V, r²SCAN+rVV10, in a triple-zeta basis, in the DFT code, 4 runs (1 to 23 atoms): 3 to 107 s each on 8 vCPUs (AMD EPYC, AMD EPYC 9755, Intel Xeon).", "search for open lines to the bond with the learned potential PET-MAD and D3(BJ) (87 atoms): 630 s on 16 vCPUs (Intel Xeon).", "r²SCAN+rVV10 search for a direct attack in the DFT code, with the learned potential PET-MAD choosing the steps, 5 runs (87 atoms): 3,684 to 12,905 s each on 16 vCPUs (AMD EPYC, Intel Xeon).", "first guesses at the step's saddles with the learned potential PET-MAD and D3(BJ) (87 atoms): 184 s on 16 vCPUs (AMD EPYC).", "relaxations with a learned potential, and not DFT (87 atoms): 31 s on one shared H100.", "checks of the proposed structures with the learned potential PET-MAD and D3(BJ) (87 atoms): 21 s on 8 vCPUs (Intel Xeon).", "search for an intact product with the learned potential PET-MAD and D3(BJ) (87 atoms): 256 s on 16 vCPUs (Intel Xeon)."]}